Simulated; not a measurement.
{"formula": "Tl3AsS3", "space_group": "R3m", "property": "shifts of the vibrations at Γ with pressure", "method": {"name": "harmonic modes at Γ, from force constants by displacements in r²SCAN+rVV10, in cells with 2% less and more volume, with the shape and atoms relaxed", "program": "The DFT code, with our own scripts for the modes and their slopes", "known_error": "In our tests on 14 insulators without moments, half of 62 measured slopes, all under 10 cm⁻¹ per GPa, were met within 0.4, and nine in ten within 1.1."}, "notes": ["A Grüneisen parameter is −d ln ν/d ln V, and a slope is that times the frequency over the bulk modulus, both at zero pressure and 0 K.", "Under 50 cm⁻¹ neither a Grüneisen parameter nor a slope counts as a value, since a small error in the forces can change them much.", "In our tests, two codes' Grüneisen parameters differed by up to 0.15 for lines above 170 cm⁻¹, and mostly by up to 0.4 for those from 90 to 150, and none under 90 was compared. For a line near 90 cm⁻¹ that pressure softens fast, they were −5.9 and −4.4.", "Polar modes are taken at their transverse frequencies.", "The vibrations are calculated without spin–orbit coupling, which can shift them with such heavy atoms.", "The remaining notes are on the crystal's structure and ground state.", "Without spin–orbit coupling, a narrow gap in r²SCAN+rVV10 of a compound of Sb, Te, Hg or Tl can be too wide as well as too narrow."], "values": {"highest_mode_slope_cm-1_per_GPa": 2.9, "highest_mode_gruneisen_parameter": 0.21, "least_gruneisen_parameter_of_modes_from_50_cm-1": 0.16, "modes": [{"frequency_cm-1": 29, "symmetry": "E", "allowed_in": "Raman and infrared", "gruneisen_parameter": null, "slope_cm-1_per_GPa": null, "kinetic_energy_and_motion": "Tl 85%"}, {"frequency_cm-1": 41, "symmetry": "A2", "allowed_in": "neither Raman nor infrared", "gruneisen_parameter": null, "slope_cm-1_per_GPa": null, "kinetic_energy_and_motion": "Tl 96%"}, {"frequency_cm-1": 45, "symmetry": "E", "allowed_in": "Raman and infrared", "gruneisen_parameter": null, "slope_cm-1_per_GPa": null, "kinetic_energy_and_motion": "Tl 88%"}, {"frequency_cm-1": 52, "symmetry": "A1", "allowed_in": "Raman and infrared", "gruneisen_parameter": 2.0, "slope_cm-1_per_GPa": 3.9, "kinetic_energy_and_motion": "Tl 86%"}, {"frequency_cm-1": 74, "symmetry": "E", "allowed_in": "Raman and infrared", "gruneisen_parameter": 0.7, "slope_cm-1_per_GPa": 2.1, "kinetic_energy_and_motion": "As 40%, S 31%, Tl 30%; shifts AsS₃ groups"}, {"frequency_cm-1": 92, "symmetry": "A1", "allowed_in": "Raman and infrared", "gruneisen_parameter": 1.5, "slope_cm-1_per_GPa": 5.2, "kinetic_energy_and_motion": "As 36%, Tl 35%, S 29%; shifts AsS₃ groups"}, {"frequency_cm-1": 110, "symmetry": "E", "allowed_in": "Raman and infrared", "gruneisen_parameter": 1.0, "slope_cm-1_per_GPa": 4.2, "kinetic_energy_and_motion": "S 79%, Tl 18%; turns AsS₃ groups"}, {"frequency_cm-1": 121, "symmetry": "A2", "allowed_in": "neither Raman nor infrared", "gruneisen_parameter": 1.6, "slope_cm-1_per_GPa": 7.3, "kinetic_energy_and_motion": "S 96%; turns AsS₃ groups"}, {"frequency_cm-1": 196, "symmetry": "E", "allowed_in": "Raman and infrared", "gruneisen_parameter": 0.41, "slope_cm-1_per_GPa": 3.1, "kinetic_energy_and_motion": "S 88%; bends AsS₃ groups"}, {"frequency_cm-1": 214, "symmetry": "A1", "allowed_in": "Raman and infrared", "gruneisen_parameter": 0.16, "slope_cm-1_per_GPa": 1.3, "kinetic_energy_and_motion": "S 73%, As 26%; bends AsS₃ groups"}, {"frequency_cm-1": 321, "symmetry": "E", "allowed_in": "Raman and infrared", "gruneisen_parameter": 0.36, "slope_cm-1_per_GPa": 4.4, "kinetic_energy_and_motion": "S 69%, As 31%; stretches As–S antisymmetrically"}, {"frequency_cm-1": 355, "symmetry": "A1", "allowed_in": "Raman and infrared", "gruneisen_parameter": 0.21, "slope_cm-1_per_GPa": 2.9, "kinetic_energy_and_motion": "S 79%, As 21%; stretches As–S symmetrically"}], "bulk_modulus_GPa": 26, "percent_change_of_axes_for_1_percent_of_volume": {"a": 0.33, "c": 0.33}}, "structure": {"cell": {"a": 9.561, "c": 7.005}, "sites": [["Tl", "9b", 0.1289, 0.8711, 0], ["As", "3a", 0, 0, 0.575], ["S", "9b", 0.1227, 0.8773, 0.4344]], "relaxed_in": "r²SCAN+rVV10", "starting_structure": "a measured one from the Crystallography Open Database"}, "ground_state": {"method": "r²SCAN+rVV10", "program": "dft", "energy_above_hull_meV_per_atom": 0, "magnetic_order": "none"}, "notes_on_the_results": {"notes": ["A separate calculation of its harmonic spectrum, by frozen waves, found no imaginary mode at its own wavevectors."]}, "run_times": {"this_property": ["r²SCAN+rVV10 relaxation in a fixed cell, 5 runs (7 atoms, 208 k-points): from 7 s (1 step) to 16 s (5 steps) on 16 vCPUs (AMD EPYC), summing to 56 s.", "r²SCAN+rVV10 finite-difference Γ-point phonons with their ground state, 4 runs (7 atoms): from 29 s (180 k-points) to 2.2 min (540 k-points) on 16 vCPUs, summing to 5.3 min.", "Together these used 1.7 vCPU-hours."]}}